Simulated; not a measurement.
{"formula": "HgIn2NpBr6", "space_group": "R3", "property": "electric field gradients and quadrupole couplings", "method": {"name": "r²SCAN+U (U = 1 eV on Np)", "program": "dft", "known_error": "These runs use the DFT code's usual PAW data, as the ground state did."}, "notes": ["The gradients are for atoms at rest. Vzz is the tensor's principal value of largest size. A coupling is the size of eQVzz/h, for the isotope's tabulated quadrupole moment Q (Stone, IAEA, INDC(NDS)-0833, 2021). A site's number counts its element's sites in the structure's order.", "Spin–orbit coupling is left out, which can move the gradients at and beside Hg, In and Np. In our tests it moved some heavy elements' by next to nothing, and Bi's in Bi₂Se₃ by over half.", "We haven't compared a gradient at Hg with measurement, so the known error doesn't cover it.", "The gradients are those of the magnetic state, whose order, uneven filling of the orbitals or slight distortion can give a site a gradient or an asymmetry that the structure's symmetry forbids. Where it makes a site's atoms differ, the largest is given. An NQR line leaves out the hyperfine field of that order, which would split it.", "The remaining notes are on the crystal's structure and ground state.", "The ground state's moments on neptunium are the spins alone, without the orbital moments that spin–orbit coupling brings. The real moments on neptunium, and their order, may be quite different, or they may vanish.", "r²SCAN+U can choose the wrong magnetic order, or give one to a crystal that really has none."], "caution": "Some of these results are doubtful; see the notes after them.", "values": {"sites": {"Hg": {"Vzz_1e21_V_per_m2": -1.75, "asymmetry": 0.0, "Vzz_axis": "along c (towards a neighbouring In)", "isotope": "201Hg", "quadrupole_coupling_size_MHz": 16.4, "highest_NQR_line_MHz": 8.2}, "In1": {"Vzz_1e21_V_per_m2": -1.66, "asymmetry": 0.0, "isotope": "115In", "quadrupole_coupling_size_MHz": 31.1, "highest_NQR_line_MHz": 5.18}, "In2": {"Vzz_1e21_V_per_m2": -2.91, "asymmetry": 0.0, "isotope": "115In", "quadrupole_coupling_size_MHz": 54.2, "highest_NQR_line_MHz": 9.04}, "Np": {"Vzz_1e21_V_per_m2": null}, "Br1": {"Vzz_1e21_V_per_m2": 12.3, "asymmetry": 0.85, "isotope": "79Br", "quadrupole_coupling_size_MHz": 91.8, "highest_NQR_line_MHz": 51.1}, "Br2": {"Vzz_1e21_V_per_m2": -11.8, "asymmetry": 0.26, "isotope": "79Br", "quadrupole_coupling_size_MHz": 87.7, "highest_NQR_line_MHz": 44.4}}}, "structure": {"cell": {"a": 7.873, "c": 23.234}, "sites": [["Hg", "3a", 0, 0, 0], ["In", "3a", 0, 0, 0.1474], ["In", "3a", 0, 0, 0.678], ["Np", "3a", 0, 0, 0.501], ["Br", "9b", 0.0586, 0.3151, 0.4336], ["Br", "9b", 0.0891, 0.736, 0.2384]], "relaxed_in": "r²SCAN+U (U = 1 eV on Np)", "starting_structure": "a calculated one from the Alexandria database"}, "ground_state": {"method": "r²SCAN+U", "program": "dft", "energy_above_hull_meV_per_atom": 144, "magnetic_order": "antiferromagnetic", "kind_of_order_is_decided_in_this_method": false}, "notes_on_the_results": {"notes": ["In 10²¹ V/m², Vzz comes out as +0.79 (asymmetry 0.01) at Np. That isn't given as a value, since the f shell may be partly filled, and this calculation can't be relied on for which of its orbitals are filled.", "Where the asymmetry is near 1, Vzz's sign and axis say little.", "The remaining notes are on the crystal's structure and ground state.", "The magnetic order is undecided, since the lowest states are too close to rank with confidence. The spins lie 7.9 Å or more apart and hardly couple, so they would be paramagnetic at all but the lowest temperatures.", "The electrons with a U may settle in several states, and this is the lowest that a search found in this cell."]}, "run_times": {"this_property": ["r²SCAN+U single point with electric field gradients (20 atoms, 64 k-points, spin-polarised): 60 s on 16 vCPUs (Intel Xeon)."]}}